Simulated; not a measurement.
{"formula": "Mg2CdSe3", "space_group": "Cc", "property": "core-level shift in X-ray photoemission", "of": {"line": "Se 3d", "reference": "2H-NbSe₂, in space group 194"}, "method": {"name": "r²SCAN without spin–orbit coupling, with a core electron taken out of one atom in a supercell of 36 atoms, and the valence electrons relaxed (ΔSCF). Our own script subtracts the reference crystal's result", "program": "VASP 6.6.1, with our DFT code and pydefect 0.10.1 for a charged supercell's images", "known_error": "In our tests on 31 lines of mostly covalent crystals with a gap and no oxygen or halogen, it missed the measured shifts by 0.3 eV on average, usually too high, and by about 0.9 in diamond, AlN and ZnS, while in ionic oxides most shifts were about 1 eV too high."}, "notes": ["The hole leaves the supercell charged. The screening part includes a correction of +0.43 eV for its periodic images, with the electrons' permittivity of 4.8 that our DFT code gives in r²SCAN.", "Counted from the valence band's top, as the known error's measurements of such crystals are too, a shift tells as much of that top as of the atom's charge. Counted from the Fermi level, as most spectra are, the line would lie higher by up to that top's real distance from the conduction band. The top is r²SCAN's, whose error differs between kinds of state, so a small shift between two crystals with unlike tops may be the functional's.", "The sites of Se are numbered as the structure lists them, and a value without a site is the mean over its atoms.", "A positive shift is a higher binding energy than the reference's. The initial-state part is from the level's depth in the ground state, and the screening part is positive where the hole is screened less well than in the reference. Satellites, vibrations and surfaces are left out.", "The level's depth is from the crystal's own cell, and the screening part from two runs of the supercell with the same settings, with the hole and without. There the hole's atom is a species of its own, and the others may have softer PAW files.", "The reference was calculated at its measured structure.", "The remaining notes are on the crystal's structure and ground state.", "The gap in r²SCAN+rVV10 is typically 20 to 30% too narrow, by our tests."], "values": {"binding_energy_from_the_valence_band_top_eV": 52.73, "binding_energy_shift_eV": -0.37, "initial_state_part_eV": -1.44, "screening_part_eV": 1.07, "binding_energy_from_the_valence_band_top_by_site_eV": {"Se1": 52.7, "Se2": 52.74, "Se3": 52.74}, "binding_energy_shift_by_site_eV": {"Se1": -0.4, "Se2": -0.36, "Se3": -0.36}, "initial_state_part_by_site_eV": {"Se1": -1.39, "Se2": -1.47, "Se3": -1.47}, "screening_part_by_site_eV": {"Se1": 0.99, "Se2": 1.11, "Se3": 1.11}, "counted_from": "the valence band's top", "reference_counted_from": "the Fermi level"}, "structure": {"cell": {"a": 7.327, "b": 12.691, "c": 7.33, "beta": 109.48}, "sites": [["Mg", "4a", 0, 0.0828, 0], ["Mg", "4a", 0.0017, 0.2488, 0.5], ["Cd", "4a", 0.0019, 0.415, 0.001], ["Se", "4a", 0.3707, 0.0874, 0.1184], ["Se", "4a", 0.373, 0.2552, 0.6287], ["Se", "4a", 0.385, 0.4168, 0.129]], "relaxed_in": "r²SCAN+rVV10", "starting_structure": "a calculated one from the Alexandria database"}, "ground_state": {"method": "r²SCAN+rVV10", "program": "our DFT code", "energy_above_hull_meV_per_atom": 17, "magnetic_order": "none"}, "run_times": {"this_property": ["Our DFT code, r²SCAN DFPT permittivity and Born charges with their ground state (12 atoms, 4×4×4 k-mesh, further k-points of its own for the field's response): 43 s on 16 vCPUs (AMD EPYC).", "pydefect, image-charge correction: 3 s on 4 vCPUs (AMD EPYC).", "Its runs, timed or not, include those on its reference."]}}